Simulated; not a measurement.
{"series": "Ions by the loss of I from MClI, in the gas", "what_changes": "the central atom, M", "about": "These values are gathered from the members' own records, and the series may have further members that aren't given here. A pair of members is compared in the methods that have both. The methods disagree on it if two put it in opposite orders, each by more than any stated margin, and it's otherwise too close to tell if one is within that margin. Signs are counted likewise. A percentage is null where the mean size is within the margin. Agreement between methods doesn't show that they're right.", "quantities": [{"quantity": "the threshold at 0 K of dissociative attachment, with the electron on what is lost, in eV", "methods_and_checks": ["A threshold is the least energy that an electron has to bring for the parts at rest, with no barrier or resonance calculated, and a negative one means that the step gives out energy. Single points in PySCF, in a triple-zeta basis with diffuse functions (quadruple zeta for CCSD(T)), on ωB97X-D3(BJ) structures, with a shared spin–orbit shift and, unless the value is vertical, zero-point energy. A member may never have been made. Each ion has the lowest form that any start reached. Other isomers weren't searched for, and may lie lower. Thresholds of attachment aren't checked against measurements."], "members": [{"member": "e⁻ + MgClI → MgCl + I⁻", "ωB97M-V": 0.46, "PBE0-D3(BJ)": 0.36, "r²SCAN-D4": 0.35, "B2GP-PLYP-D3(BJ)": 0.44, "CCSD(T)": 0.43}, {"member": "e⁻ + TiClI → TiCl + I⁻", "ωB97M-V": 0.59, "PBE0-D3(BJ)": 0.6, "r²SCAN-D4": 0.56, "B2GP-PLYP-D3(BJ)": 0.79, "CCSD(T)": 0.75}, {"member": "e⁻ + ZrClI → ZrCl + I⁻", "note": "The doublet of ZrCl lies too close to its quartet to be sure of its spin.", "ωB97M-V": 0.89, "PBE0-D3(BJ)": 0.88, "r²SCAN-D4": 0.82, "B2GP-PLYP-D3(BJ)": 1.17, "CCSD(T)": 1.03}, {"member": "e⁻ + MoClI → MoCl + I⁻", "ωB97M-V": -0.36, "PBE0-D3(BJ)": -0.31, "r²SCAN-D4": -0.32, "B2GP-PLYP-D3(BJ)": -0.16, "CCSD(T)": -0.31}, {"member": "e⁻ + ZnClI → ZnCl + I⁻", "ωB97M-V": 0.27, "PBE0-D3(BJ)": 0.27, "r²SCAN-D4": 0.23, "B2GP-PLYP-D3(BJ)": 0.3, "CCSD(T)": 0.36}, {"member": "e⁻ + BClI → BCl + I⁻", "ωB97M-V": -1.24, "PBE0-D3(BJ)": -0.74, "r²SCAN-D4": -0.68, "B2GP-PLYP-D3(BJ)": -0.95, "CCSD(T)": -1.24}, {"member": "e⁻ + AlClI → AlCl + I⁻", "ωB97M-V": -1.59, "PBE0-D3(BJ)": -1.21, "r²SCAN-D4": -1.09, "B2GP-PLYP-D3(BJ)": -1.3, "CCSD(T)": -1.45}, {"member": "e⁻ + GaClI → GaCl + I⁻", "ωB97M-V": -2.17, "PBE0-D3(BJ)": -1.93, "r²SCAN-D4": -1.88, "B2GP-PLYP-D3(BJ)": -1.97, "CCSD(T)": -2.14}, {"member": "e⁻ + InClI → InCl + I⁻", "ωB97M-V": -2.15, "PBE0-D3(BJ)": -2.0, "r²SCAN-D4": -1.97, "B2GP-PLYP-D3(BJ)": -2.07, "CCSD(T)": -2.21}, {"member": "e⁻ + CClI → CCl + I⁻", "ωB97M-V": -1.1, "PBE0-D3(BJ)": -0.96, "r²SCAN-D4": -0.98, "B2GP-PLYP-D3(BJ)": -1.03, "CCSD(T)": -1.04}, {"member": "e⁻ + SiClI → SiCl + I⁻", "ωB97M-V": -0.01, "PBE0-D3(BJ)": 0.01, "r²SCAN-D4": -0.04, "B2GP-PLYP-D3(BJ)": 0.01, "CCSD(T)": -0.08}, {"member": "e⁻ + GeClI → GeCl + I⁻", "ωB97M-V": -0.28, "PBE0-D3(BJ)": -0.14, "r²SCAN-D4": -0.17, "B2GP-PLYP-D3(BJ)": -0.12, "CCSD(T)": -0.25}, {"member": "e⁻ + SnClI → SnCl + I⁻", "ωB97M-V": -0.34, "PBE0-D3(BJ)": -0.21, "r²SCAN-D4": -0.25, "B2GP-PLYP-D3(BJ)": -0.14, "CCSD(T)": -0.29}], "agreement": {"margin": 0.05, "all methods": {"on_each_member's_sign": {"agree": 12, "disagree": 0, "too_close_to_tell": 1}, "on_each_pair's_order": {"agree": 73, "disagree": 1, "too_close_to_tell": 4}}, "PBE0-D3(BJ) against ωB97M-V": {"on_each_member's_sign": {"agree": 12, "disagree": 0, "too_close_to_tell": 1}, "on_each_pair's_order": {"agree": 75, "disagree": 1, "too_close_to_tell": 2}, "mean_difference": 0.127, "mean_absolute_difference_as_percent_of_the_mean_size": 16.3, "mean_absolute_difference_in_changes_between_members_as_percent_of_their_mean_size": 15.4}, "r²SCAN-D4 against ωB97M-V": {"on_each_member's_sign": {"agree": 12, "disagree": 0, "too_close_to_tell": 1}, "on_each_pair's_order": {"agree": 75, "disagree": 1, "too_close_to_tell": 2}, "mean_difference": 0.124, "mean_absolute_difference_as_percent_of_the_mean_size": 19.0, "mean_absolute_difference_in_changes_between_members_as_percent_of_their_mean_size": 19.5}, "B2GP-PLYP-D3(BJ) against ωB97M-V": {"on_each_member's_sign": {"agree": 12, "disagree": 0, "too_close_to_tell": 1}, "on_each_pair's_order": {"agree": 73, "disagree": 1, "too_close_to_tell": 4}, "mean_difference": 0.154, "mean_absolute_difference_as_percent_of_the_mean_size": 17.8, "mean_absolute_difference_in_changes_between_members_as_percent_of_their_mean_size": 10.4}, "CCSD(T) against ωB97M-V": {"on_each_member's_sign": {"agree": 12, "disagree": 0, "too_close_to_tell": 1}, "on_each_pair's_order": {"agree": 75, "disagree": 0, "too_close_to_tell": 3}, "mean_difference": 0.0454, "mean_absolute_difference_as_percent_of_the_mean_size": 7.9, "mean_absolute_difference_in_changes_between_members_as_percent_of_their_mean_size": 7.2}}}, {"quantity": "the threshold at 0 K of dissociative ionisation, in eV", "methods_and_checks": ["A threshold is the least energy that an electron has to bring for the parts at rest, with no barrier or resonance calculated, and a negative one means that the step gives out energy. Single points in PySCF, in a triple-zeta basis with diffuse functions (quadruple zeta for CCSD(T)), on ωB97X-D3(BJ) structures, with a shared spin–orbit shift and, unless the value is vertical, zero-point energy. A member may never have been made. Each ion has the lowest form that any start reached. Other isomers weren't searched for, and may lie lower. The check that follows covers only the members that are marked as within it. On 16 measured thresholds of dissociative ionisation (of halomethanes, three hydrides and three carbonyls), ωB97M-V is off by a mean of 0.25 eV (2.1%), which passes the limit of 3% that was set beforehand, as do its trends."], "members": [{"member": "e⁻ + MgClI → MgCl⁺ + I + 2 e⁻", "ωB97M-V": 11.01, "PBE0-D3(BJ)": 11.15, "r²SCAN-D4": 11.14, "B2GP-PLYP-D3(BJ)": 11.11, "CCSD(T)": 11.06}, {"member": "e⁻ + TiClI → TiCl⁺ + I + 2 e⁻", "ωB97M-V": 10.43, "PBE0-D3(BJ)": 10.62, "r²SCAN-D4": 10.75, "B2GP-PLYP-D3(BJ)": 10.66, "CCSD(T)": 10.69}, {"member": "e⁻ + ZrClI → ZrCl⁺ + I + 2 e⁻", "ωB97M-V": 10.33, "PBE0-D3(BJ)": 10.48, "r²SCAN-D4": 10.49, "B2GP-PLYP-D3(BJ)": 10.55, "CCSD(T)": 10.44}, {"member": "e⁻ + MoClI → MoCl⁺ + I + 2 e⁻", "note": "The spin–orbit shift, which is only rough for a transition metal's ions, is 0.32 eV for this value.", "ωB97M-V": 10.56, "PBE0-D3(BJ)": 10.8, "r²SCAN-D4": 10.99, "B2GP-PLYP-D3(BJ)": 10.79, "CCSD(T)": 10.77}, {"member": "e⁻ + ZnClI → ZnCl⁺ + I + 2 e⁻", "ωB97M-V": 12.07, "PBE0-D3(BJ)": 12.21, "r²SCAN-D4": 12.37, "B2GP-PLYP-D3(BJ)": 12.14, "CCSD(T)": 12.16}, {"member": "e⁻ + BClI → BCl⁺ + I + 2 e⁻", "ωB97M-V": 11.63, "PBE0-D3(BJ)": 11.94, "r²SCAN-D4": 11.88, "B2GP-PLYP-D3(BJ)": 11.7, "CCSD(T)": 11.69}, {"member": "e⁻ + AlClI → AlCl⁺ + I + 2 e⁻", "ωB97M-V": 10.62, "PBE0-D3(BJ)": 10.89, "r²SCAN-D4": 10.89, "B2GP-PLYP-D3(BJ)": 10.75, "CCSD(T)": 10.73}, {"member": "e⁻ + GaClI → GaCl⁺ + I + 2 e⁻", "ωB97M-V": 10.68, "PBE0-D3(BJ)": 10.85, "r²SCAN-D4": 10.96, "B2GP-PLYP-D3(BJ)": 10.79, "CCSD(T)": 10.74}, {"member": "e⁻ + CClI → CCl⁺ + I + 2 e⁻", "note": "It's within the check.", "ωB97M-V": 10.62, "PBE0-D3(BJ)": 11.08, "r²SCAN-D4": 11.12, "B2GP-PLYP-D3(BJ)": 10.77, "CCSD(T)": 10.69}, {"member": "e⁻ + SiClI → SiCl⁺ + I + 2 e⁻", "ωB97M-V": 10.04, "PBE0-D3(BJ)": 10.42, "r²SCAN-D4": 10.44, "B2GP-PLYP-D3(BJ)": 10.2, "CCSD(T)": 10.16}, {"member": "e⁻ + GeClI → GeCl⁺ + I + 2 e⁻", "ωB97M-V": 9.96, "PBE0-D3(BJ)": 10.25, "r²SCAN-D4": 10.31, "B2GP-PLYP-D3(BJ)": 10.13, "CCSD(T)": 10.06}, {"member": "e⁻ + SnClI → SnCl⁺ + I + 2 e⁻", "ωB97M-V": 9.74, "PBE0-D3(BJ)": 9.95, "r²SCAN-D4": 10.0, "B2GP-PLYP-D3(BJ)": 9.9, "CCSD(T)": 9.81}], "agreement": {"margin": 0.05, "all methods": {"on_each_member's_sign": {"agree": 12, "disagree": 0}, "on_each_pair's_order": {"agree": 55, "disagree": 3, "too_close_to_tell": 8}}, "PBE0-D3(BJ) against ωB97M-V": {"on_each_member's_sign": {"agree": 12, "disagree": 0}, "on_each_pair's_order": {"agree": 62, "disagree": 1, "too_close_to_tell": 3}, "mean_difference": 0.246, "mean_absolute_difference_as_percent_of_the_mean_size": 2.3, "mean_absolute_difference_in_changes_between_members_as_percent_of_their_mean_size": 15.4}, "r²SCAN-D4 against ωB97M-V": {"on_each_member's_sign": {"agree": 12, "disagree": 0}, "on_each_pair's_order": {"agree": 60, "disagree": 2, "too_close_to_tell": 4}, "mean_difference": 0.304, "mean_absolute_difference_as_percent_of_the_mean_size": 2.9, "mean_absolute_difference_in_changes_between_members_as_percent_of_their_mean_size": 16.4}, "B2GP-PLYP-D3(BJ) against ωB97M-V": {"on_each_member's_sign": {"agree": 12, "disagree": 0}, "on_each_pair's_order": {"agree": 60, "disagree": 0, "too_close_to_tell": 6}, "mean_difference": 0.15, "mean_absolute_difference_as_percent_of_the_mean_size": 1.4, "mean_absolute_difference_in_changes_between_members_as_percent_of_their_mean_size": 8.9}, "CCSD(T) against ωB97M-V": {"on_each_member's_sign": {"agree": 12, "disagree": 0}, "on_each_pair's_order": {"agree": 57, "disagree": 1, "too_close_to_tell": 8}, "mean_difference": 0.109, "mean_absolute_difference_as_percent_of_the_mean_size": 1.0, "mean_absolute_difference_in_changes_between_members_as_percent_of_their_mean_size": 8.9}}}, {"quantity": "the threshold at 0 K of dissociative attachment, with the electron on what remains, in eV", "methods_and_checks": ["A threshold is the least energy that an electron has to bring for the parts at rest, with no barrier or resonance calculated, and a negative one means that the step gives out energy. Single points in PySCF, in a triple-zeta basis with diffuse functions (quadruple zeta for CCSD(T)), on ωB97X-D3(BJ) structures, with a shared spin–orbit shift and, unless the value is vertical, zero-point energy. A member may never have been made. Each ion has the lowest form that any start reached. Other isomers weren't searched for, and may lie lower. Thresholds of attachment aren't checked against measurements."], "members": [{"member": "e⁻ + MgClI → MgCl⁻ + I", "ωB97M-V": 1.76, "PBE0-D3(BJ)": 1.82, "r²SCAN-D4": 1.96, "B2GP-PLYP-D3(BJ)": 1.88, "CCSD(T)": 1.78}, {"member": "e⁻ + TiClI → TiCl⁻ + I", "ωB97M-V": 2.35, "PBE0-D3(BJ)": 2.59, "r²SCAN-D4": 2.68, "B2GP-PLYP-D3(BJ)": 2.57, "CCSD(T)": 2.4}, {"member": "e⁻ + ZrClI → ZrCl⁻ + I", "note": "In the reference determinant of B2GP-PLYP-D3(BJ), ZrCl⁻ is a mixture of spins (⟨S²⟩ is 2.22, against 2.00 for a pure triplet), which makes B2GP-PLYP-D3(BJ) less sure.", "ωB97M-V": 2.68, "PBE0-D3(BJ)": 2.9, "r²SCAN-D4": 2.93, "B2GP-PLYP-D3(BJ)": 3.01, "CCSD(T)": 2.67}, {"member": "e⁻ + MoClI → MoCl⁻ + I", "note": "The quintet of MoCl⁻ lies too close to its septet to be sure of its spin.", "ωB97M-V": 1.44, "PBE0-D3(BJ)": 1.52, "r²SCAN-D4": 1.5, "B2GP-PLYP-D3(BJ)": 1.68, "CCSD(T)": 1.4}, {"member": "e⁻ + ZnClI → ZnCl⁻ + I", "ωB97M-V": 1.04, "PBE0-D3(BJ)": 1.18, "r²SCAN-D4": 1.19, "B2GP-PLYP-D3(BJ)": 1.12, "CCSD(T)": 1.14}, {"member": "e⁻ + BClI → BCl⁻ + I", "ωB97M-V": 1.82, "PBE0-D3(BJ)": 2.11, "r²SCAN-D4": 2.13, "B2GP-PLYP-D3(BJ)": 2.03, "CCSD(T)": 1.82}, {"member": "e⁻ + AlClI → AlCl⁻ + I", "ωB97M-V": 1.33, "PBE0-D3(BJ)": 1.48, "r²SCAN-D4": 1.59, "B2GP-PLYP-D3(BJ)": 1.52, "CCSD(T)": 1.34}, {"member": "e⁻ + GaClI → GaCl⁻ + I", "ωB97M-V": 0.6, "PBE0-D3(BJ)": 0.77, "r²SCAN-D4": 0.8, "B2GP-PLYP-D3(BJ)": 0.78, "CCSD(T)": 0.61}, {"member": "e⁻ + CClI → CCl⁻ + I", "ωB97M-V": 0.67, "PBE0-D3(BJ)": 0.74, "r²SCAN-D4": 0.66, "B2GP-PLYP-D3(BJ)": 0.7, "CCSD(T)": 0.74}, {"member": "e⁻ + SiClI → SiCl⁻ + I", "ωB97M-V": 1.81, "PBE0-D3(BJ)": 1.67, "r²SCAN-D4": 1.6, "B2GP-PLYP-D3(BJ)": 1.76, "CCSD(T)": 1.64}, {"member": "e⁻ + GeClI → GeCl⁻ + I", "ωB97M-V": 1.42, "PBE0-D3(BJ)": 1.5, "r²SCAN-D4": 1.44, "B2GP-PLYP-D3(BJ)": 1.56, "CCSD(T)": 1.39}, {"member": "e⁻ + SnClI → SnCl⁻ + I", "ωB97M-V": 1.28, "PBE0-D3(BJ)": 1.38, "r²SCAN-D4": 1.31, "B2GP-PLYP-D3(BJ)": 1.47, "CCSD(T)": 1.28}], "agreement": {"margin": 0.05, "all methods": {"on_each_member's_sign": {"agree": 12, "disagree": 0}, "on_each_pair's_order": {"agree": 57, "disagree": 3, "too_close_to_tell": 6}}, "PBE0-D3(BJ) against ωB97M-V": {"on_each_member's_sign": {"agree": 12, "disagree": 0}, "on_each_pair's_order": {"agree": 59, "disagree": 0, "too_close_to_tell": 7}, "mean_difference": 0.122, "mean_absolute_difference_as_percent_of_the_mean_size": 9.6, "mean_absolute_difference_in_changes_between_members_as_percent_of_their_mean_size": 17.1}, "r²SCAN-D4 against ωB97M-V": {"on_each_member's_sign": {"agree": 12, "disagree": 0}, "on_each_pair's_order": {"agree": 58, "disagree": 3, "too_close_to_tell": 5}, "mean_difference": 0.132, "mean_absolute_difference_as_percent_of_the_mean_size": 11.2, "mean_absolute_difference_in_changes_between_members_as_percent_of_their_mean_size": 25.5}, "B2GP-PLYP-D3(BJ) against ωB97M-V": {"on_each_member's_sign": {"agree": 12, "disagree": 0}, "on_each_pair's_order": {"agree": 60, "disagree": 1, "too_close_to_tell": 5}, "mean_difference": 0.157, "mean_absolute_difference_as_percent_of_the_mean_size": 10.9, "mean_absolute_difference_in_changes_between_members_as_percent_of_their_mean_size": 16.2}, "CCSD(T) against ωB97M-V": {"on_each_member's_sign": {"agree": 12, "disagree": 0}, "on_each_pair's_order": {"agree": 60, "disagree": 0, "too_close_to_tell": 6}, "mean_difference": 0.000833, "mean_absolute_difference_as_percent_of_the_mean_size": 2.8, "mean_absolute_difference_in_changes_between_members_as_percent_of_their_mean_size": 9.9}}}]}